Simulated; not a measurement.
{"series": "Capture at the (-1/-2) level of defects on a site of Ti in tetragonal SrTiO₃", "what_changes": "the atom that is put in", "about": "These values are gathered from the members' own records, and the series may have further members that aren't given here. A pair of members is compared in the methods that have both. The methods disagree on it if two put it in opposite orders, each by more than any stated margin, and it's otherwise too close to tell if one is within that margin. Signs are counted likewise. A percentage is null where the mean size is within the margin. Agreement between methods doesn't show that they're right.", "quantities": [{"quantity": "the level above the valence band, in eV", "methods_and_checks": ["DFT, in supercells of 120 to 224 sites, with the screened hybrid HSE06, r²SCAN with 1/ε∞ of exact exchange (DD-r²SCAN), the middle-range hybrid HISS and plain r²SCAN. Each has its own band edges and its own curves, along the line between the two charges' minima. A small v is a vacancy. HSE06's levels passed their lab check, missing 55 measured ones, mostly in Si, Ge and GaN, by 0.13 eV on average (10% of the gap), while HISS's and r²SCAN's failed it. HSE06's differences within a host missed by 0.14 eV, nearly their own mean size, its only three in oxides were about 0.4 eV too shallow, and no gate oxide or silicon nitride was checked."], "members": [{"member": "Mg_Ti", "note": "-1 is never the stable charge. Its own record has further notes."}, {"member": "Mn_Ti", "note": "Its own record has further notes. It's outside the gap in r²SCAN.", "HSE06": 2.72, "DD-r²SCAN": 2.91, "HISS": 3.03, "r²SCAN": 2.37}, {"member": "Co_Ti", "note": "Its own record has further notes.", "HSE06": 1.75, "DD-r²SCAN": 1.99, "HISS": 1.95, "r²SCAN": 1.35}, {"member": "Ni_Ti", "note": "-1 is never the stable charge. Its own record has further notes.", "HSE06": 0.88, "DD-r²SCAN": 0.99, "HISS": 1.06, "r²SCAN": 0.74}, {"member": "Cu_Ti", "note": "Its own record has further notes.", "HSE06": 1.24, "DD-r²SCAN": 1.62, "HISS": 1.39, "r²SCAN": 1.2}, {"member": "Zn_Ti", "note": "-1 is never the stable charge. Its own record has further notes.", "HSE06": 0.32, "HISS": 0.7}, {"member": "Ru_Ti", "note": "Its own record has further notes.", "HSE06": 2.74, "DD-r²SCAN": 2.98, "HISS": 3.35, "r²SCAN": 1.92}, {"member": "Pd_Ti", "note": "Its own record has further notes.", "HISS": 2.55, "r²SCAN": 1.79}, {"member": "Ag_Ti", "note": "Its own record has further notes.", "HSE06": 1.52, "DD-r²SCAN": 1.81, "HISS": 1.83, "r²SCAN": 1.19}, {"member": "Cd_Ti", "note": "-1 is never the stable charge. Its own record has further notes. It's outside the gap in r²SCAN.", "HSE06": 0.46, "DD-r²SCAN": 0.66, "HISS": 0.8}, {"member": "Os_Ti", "note": "Its own record has further notes.", "HSE06": 3.04, "DD-r²SCAN": 3.29, "HISS": 3.79, "r²SCAN": 2.14}, {"member": "Au_Ti", "note": "-2 is never the stable charge. Its own record has further notes.", "HSE06": 2.51, "DD-r²SCAN": 2.66}, {"member": "Hg_Ti", "note": "-1 is never the stable charge. Its own record has further notes.", "HSE06": 0.98, "DD-r²SCAN": 1.22, "HISS": 1.32}]}, {"quantity": "the mean of the two charges' relaxation energies, in eV", "methods_and_checks": ["DFT, in supercells of 120 to 224 sites, with the screened hybrid HSE06, r²SCAN with 1/ε∞ of exact exchange (DD-r²SCAN), the middle-range hybrid HISS and plain r²SCAN. Each has its own band edges and its own curves, along the line between the two charges' minima. A small v is a vacancy. These missed their lab check: 20 in HSE06, mostly in GaN, were too large by 0.17 eV on average (53% of their mean), as an offset and not a factor, though changes within a host were good to 28%."], "members": [{"member": "Mg_Ti", "note": "-1 is never the stable charge. Its own record has further notes. HSE06's rests on an extended curve.", "HSE06": 1.24}, {"member": "Mn_Ti", "note": "Its own record has further notes. HSE06's, DD-r²SCAN's and r²SCAN's rest on an extended curve.", "HSE06": 1.34, "DD-r²SCAN": 1.31, "HISS": 1.49}, {"member": "Co_Ti", "note": "Its own record has further notes.", "HSE06": 0.97, "DD-r²SCAN": 0.96, "HISS": 1.06, "r²SCAN": 0.75}, {"member": "Ni_Ti", "note": "-1 is never the stable charge. Its own record has further notes.", "HSE06": 1.19, "DD-r²SCAN": 1.15, "HISS": 1.35, "r²SCAN": 0.94}, {"member": "Cu_Ti", "note": "Its own record has further notes.", "HSE06": 0.98, "DD-r²SCAN": 0.99, "HISS": 1.07, "r²SCAN": 0.82}, {"member": "Zn_Ti", "note": "-1 is never the stable charge. Its own record has further notes. HSE06's, DD-r²SCAN's and HISS's rest on an extended curve.", "HSE06": 1.3, "DD-r²SCAN": 1.29, "HISS": 1.41}, {"member": "Ru_Ti", "note": "Its own record has further notes.", "HSE06": 0.64, "DD-r²SCAN": 0.63, "HISS": 0.75, "r²SCAN": 0.5}, {"member": "Pd_Ti", "note": "Its own record has further notes. r²SCAN's rests on an extended curve.", "HSE06": 1.2, "DD-r²SCAN": 1.21, "HISS": 1.35, "r²SCAN": 1.0}, {"member": "Ag_Ti", "note": "Its own record has further notes.", "HSE06": 1.02, "HISS": 1.14, "r²SCAN": 0.88}, {"member": "Cd_Ti", "note": "-1 is never the stable charge. Its own record has further notes. HSE06's, DD-r²SCAN's and HISS's rest on an extended curve.", "HSE06": 1.29, "DD-r²SCAN": 1.29, "HISS": 1.57}, {"member": "Os_Ti", "note": "Its own record has further notes.", "HSE06": 0.55, "DD-r²SCAN": 0.55, "HISS": 0.62, "r²SCAN": 0.45}, {"member": "Au_Ti", "note": "-2 is never the stable charge. Its own record has further notes.", "HSE06": 1.25, "DD-r²SCAN": 1.26}, {"member": "Hg_Ti", "note": "-1 is never the stable charge. Its own record has further notes.", "HSE06": 1.02, "HISS": 1.18}]}, {"quantity": "the classical barrier to capturing an electron, in eV, where the level is in the gap and the curves give one under 2.5", "methods_and_checks": ["DFT, in supercells of 120 to 224 sites, with the screened hybrid HSE06, r²SCAN with 1/ε∞ of exact exchange (DD-r²SCAN), the middle-range hybrid HISS and plain r²SCAN. Each has its own band edges and its own curves, along the line between the two charges' minima. A small v is a vacancy. These missed their lab check: half of 16 in HSE06 were 0.12 to 2.3 eV where the measured activation energy is under 0.09, so a high one doesn't show that the real capture is slow."], "members": [{"member": "Mg_Ti", "note": "-1 is never the stable charge. Its own record has further notes."}, {"member": "Mn_Ti", "note": "Its own record has further notes. DD-r²SCAN's rests on an extended curve."}, {"member": "Co_Ti", "note": "Its own record has further notes.", "HSE06": 0.09, "r²SCAN": 0.01}, {"member": "Ni_Ti", "note": "-1 is never the stable charge. Its own record has further notes.", "r²SCAN": 0.08}, {"member": "Cu_Ti", "note": "Its own record has further notes. HSE06's, DD-r²SCAN's, HISS's and r²SCAN's rest on an extended curve.", "r²SCAN": 0.02}, {"member": "Zn_Ti", "note": "-1 is never the stable charge. Its own record has further notes."}, {"member": "Ru_Ti", "note": "Its own record has further notes.", "HSE06": 0.0, "DD-r²SCAN": 0.01, "HISS": 0.0, "r²SCAN": 0.01}, {"member": "Pd_Ti", "note": "Its own record has further notes. DD-r²SCAN's rests on an extended curve.", "HSE06": 0.0, "DD-r²SCAN": 0.01, "HISS": 0.0, "r²SCAN": 0.06}, {"member": "Ag_Ti", "note": "Its own record has further notes. HSE06's, DD-r²SCAN's, HISS's and r²SCAN's rest on an extended curve.", "r²SCAN": 0.01}, {"member": "Cd_Ti", "note": "-1 is never the stable charge. Its own record has further notes."}, {"member": "Os_Ti", "note": "Its own record has further notes.", "HSE06": 0.03, "DD-r²SCAN": 0.0}, {"member": "Au_Ti", "note": "-2 is never the stable charge. Its own record has further notes.", "DD-r²SCAN": 0.01}, {"member": "Hg_Ti", "note": "-1 is never the stable charge. Its own record has further notes."}]}, {"quantity": "the classical barrier to capturing a hole, in eV, where the level is in the gap and the curves give one under 2.5", "methods_and_checks": ["DFT, in supercells of 120 to 224 sites, with the screened hybrid HSE06, r²SCAN with 1/ε∞ of exact exchange (DD-r²SCAN), the middle-range hybrid HISS and plain r²SCAN. Each has its own band edges and its own curves, along the line between the two charges' minima. A small v is a vacancy. These missed their lab check: half of 16 in HSE06 were 0.12 to 2.3 eV where the measured activation energy is under 0.09, so a high one doesn't show that the real capture is slow."], "members": [{"member": "Mg_Ti", "note": "-1 is never the stable charge. Its own record has further notes. HSE06's rests on an extended curve."}, {"member": "Mn_Ti", "note": "Its own record has further notes. HSE06's, DD-r²SCAN's and HISS's rest on an extended curve."}, {"member": "Co_Ti", "note": "Its own record has further notes. HSE06's, DD-r²SCAN's, HISS's and r²SCAN's rest on an extended curve."}, {"member": "Ni_Ti", "note": "-1 is never the stable charge. Its own record has further notes. DD-r²SCAN's rests on an extended curve.", "HSE06": 0.01, "DD-r²SCAN": 0.0, "HISS": 0.01, "r²SCAN": 0.01}, {"member": "Cu_Ti", "note": "Its own record has further notes.", "HSE06": 0.02, "HISS": 0.03}, {"member": "Zn_Ti", "note": "-1 is never the stable charge. Its own record has further notes. HSE06's and DD-r²SCAN's rest on an extended curve.", "HISS": 0.09}, {"member": "Ru_Ti", "note": "Its own record has further notes. HSE06's, DD-r²SCAN's, HISS's and r²SCAN's rest on an extended curve."}, {"member": "Pd_Ti", "note": "Its own record has further notes. HSE06's, DD-r²SCAN's, HISS's and r²SCAN's rest on an extended curve."}, {"member": "Ag_Ti", "note": "Its own record has further notes.", "HSE06": 0.08}, {"member": "Cd_Ti", "note": "-1 is never the stable charge. Its own record has further notes. HSE06's, DD-r²SCAN's and HISS's rest on an extended curve.", "HISS": 0.08}, {"member": "Os_Ti", "note": "Its own record has further notes. HSE06's is over 2.5. r²SCAN's rests on an extended curve."}, {"member": "Au_Ti", "note": "-2 is never the stable charge. Its own record has further notes. HSE06's and DD-r²SCAN's rest on an extended curve."}, {"member": "Hg_Ti", "note": "-1 is never the stable charge. Its own record has further notes. HSE06's, DD-r²SCAN's and HISS's rest on an extended curve.", "HSE06": 0.0, "DD-r²SCAN": 0.01, "HISS": 0.01}]}]}